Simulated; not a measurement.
{"material": "amorphous Ge₄₄Ag₂₁Te₃₅", "nominal_atomic_percent": {"Ag": 21.0, "Ge": 44.0, "Te": 35.0}, "how_its_cells_were_made": "The learned potential PET-MAD-S 1.6 cooled 6 melts of about 100 atoms (starting temperature 1000 to 1100 K) at 7.5 to 8.5 K/ps, under 1 GPa and with its pressure corrected to DFT's, to 45% of their starting temperature, and then to 300 K in a few ps. VASP, in r²SCAN+rVV10 without spin, then relaxed each glass's atoms and volume at 0 K. The melts were cooled under a load, which was chosen to bring six trial glasses near their measured densities. So fast a quench leaves more disorder than a real glass has, and the composition may really crystallise or unmix.", "cell": "Number 2 of 6. One cell's values scatter about the glass's.", "atoms_in_the_cell": {"Ag": 22, "Ge": 45, "Te": 36}, "structure": {"method": "A learned potential's quench, last relaxed in r²SCAN+rVV10 by our DFT code.", "cubic_cell_side_angstrom": 13.977, "positions_angstrom": {"Ag": [[10.18, 12.93, 1.21], [1.37, 10.79, 2.12], [4.1, 5.5, 7.41], [4.05, 7.64, 3.03], [6.09, 3.31, 3.66], [2.4, 11.85, 4.56], [0.03, 12.85, 10.64], [6.62, 13.16, 6.76], [1.46, 10.14, 10.82], [1.69, 0.59, 5.15], [5.26, 11.13, 5.18], [13.97, 2.15, 3.3], [12.45, 12.38, 13.05], [12.52, 0.18, 4.77], [13.14, 9.09, 1.75], [3.04, 12.63, 11.64], [12.69, 11.94, 1.91], [13.42, 4.84, 6.5], [13.34, 1.53, 9.41], [13.58, 10.89, 4.31], [2.68, 6.29, 0.81], [4.25, 10.32, 10.4]], "Ge": [[0.07, 7.06, 0.33], [11.26, 10.6, 5.45], [11.08, 4.24, 5.52], [4.59, 13.62, 1.19], [9.93, 10.22, 2.51], [0.38, 8.57, 8.28], [7.84, 4.41, 7.93], [6.93, 9.18, 5.61], [8.58, 13.98, 11.78], [8.65, 0.85, 7.84], [1.06, 1.55, 13.64], [0.66, 13.32, 3.09], [7.23, 6.85, 4.73], [12.12, 0.58, 2.11], [12.03, 11.8, 7.51], [5.32, 6.29, 1.12], [5.86, 7.34, 12.9], [5.26, 2.11, 11.38], [7.45, 7.05, 2.28], [10.22, 12.38, 3.96], [1.1, 9.79, 6.07], [7.34, 10.55, 13.41], [9.74, 6.25, 1.68], [9.22, 9.63, 6.45], [9.96, 5.52, 13.27], [1.65, 2.53, 8.04], [12.6, 1.59, 13.86], [11.92, 3.88, 13.64], [8.09, 1.7, 4.17], [6.45, 8.43, 8.01], [3.43, 10.31, 6.77], [13.09, 4.68, 11.59], [7.21, 6.39, 9.18], [9.25, 2.84, 9.28], [1.99, 13.68, 0.98], [4.11, 13.54, 5.72], [1.68, 4.95, 11.35], [8.94, 5.5, 6.01], [4.74, 2.1, 13.97], [4.1, 2.06, 8.99], [8.2, 11.42, 7.87], [4.96, 13.71, 8.6], [9.95, 7.4, 7.28], [10.69, 4.33, 3.02], [1.57, 8.23, 2.27]], "Te": [[4.7, 9.73, 13.07], [8.04, 2.71, 11.67], [1.72, 1.19, 11.13], [13.16, 4.58, 1.96], [4.94, 5.62, 4.73], [4.42, 1.06, 3.52], [12.01, 7.01, 12.33], [3.89, 8.16, 8.36], [6.49, 3.91, 0.92], [2.53, 3.46, 0.73], [11.01, 7.89, 3.31], [7.66, 13.43, 0.31], [2.84, 12.08, 8.7], [7.33, 9.77, 2.16], [8.34, 7.96, 12.81], [11.8, 3.86, 9.31], [10.09, 12.87, 9.01], [7.08, 10.2, 9.9], [9.74, 2.01, 2.0], [10.29, 1.64, 5.81], [13.73, 13.74, 7.26], [11.14, 10.2, 0.11], [12.8, 10.4, 9.67], [1.64, 7.51, 4.81], [11.61, 0.55, 11.67], [1.59, 5.14, 8.64], [4.07, 10.5, 2.64], [9.65, 7.12, 9.81], [7.55, 12.99, 4.14], [1.16, 11.62, 13.4], [5.73, 13.42, 11.23], [5.66, 3.16, 7.13], [5.34, 5.71, 10.89], [1.78, 7.61, 12.19], [1.53, 3.4, 5.34], [12.47, 7.46, 6.63]]}}, "density": {"method": "The volume that VASP's r²SCAN+rVV10 gave after the learned potential's quench.", "known_error": "It was about 4% under the measured density in 32 chalcogenide glasses and films.", "g_per_cm3": 6.22}, "thermal_conductivity": {"method": "Calculated by the harmonic theory of Allen and Feldman, in r²SCAN+rVV10 without spin, by our plane-wave PAW DFT code. That relaxed the cell's atoms again at its volume, to 0.003 eV/Å, and found its force constants by perturbation theory, at 420 eV and Γ. They were interpolated to 4×4×4 wavevectors. The long-ranged forces of the Born charges are left out in this cell, where the filled and empty levels at that k-point, which may be a defect's, lie within 0.5 eV, and the levels there are smeared by 0.05 eV. A mode's diffusivity sums its couplings to the others by the heat flux, and we gave that sum's delta function a Gaussian's standard deviation of 0.33 meV, which is four spacings of the lower half of the modes. The modes have Bose–Einstein statistics, and the structure is frozen at every temperature. Anharmonicity, the long free paths of sound waves, any electrons' heat and a film's interfaces are left out.", "known_error": "It usually reads low, and it failed its check on changes. For about 35 chalcogenide glasses and films at room temperature, it gave a median of about 0.75 of the measured value, and 0.6 to 1.15 for eight in ten. Most bulk selenides read about 0.7, as did Ge₂Sb₂Te₅, the best-measured film, while one laboratory's films and two Te-rich glasses mostly read high. It followed the changes among bulk Ge–Ga–Se glasses, but among like tellurides it did worse than assuming none. Other temperatures are unchecked, and many such glasses soften or crystallise below 600 K.", "at_300_k_w_per_m_k": 0.199, "along_x_y_and_z_at_300_k_w_per_m_k": [0.206, 0.2, 0.19], "by_temperature_w_per_m_k": {"100 K": 0.183, "150 K": 0.192, "200 K": 0.196, "250 K": 0.198, "300 K": 0.199, "400 K": 0.2, "500 K": 0.2, "600 K": 0.201}}, "run_times": ["r²SCAN+rVV10 relaxation, perturbation theory and Allen–Feldman sums in our DFT code (103 atoms): 3,704 s on 16 vCPUs (AMD EPYC)."]}